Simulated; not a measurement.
{"formula": "LaIrSn2", "space_group": "Cmcm", "property": "Mössbauer parameters", "of": {"nucleus": "193Ir"}, "method": {"name": "r²SCAN", "program": "dft", "known_error": "These runs use's own PAW data, which differ from the ground state's."}, "notes": ["Spin–orbit coupling is left out, which can move the gradients at and beside Ir and Sn. In our tests it moved some heavy elements' by next to nothing, and Bi's in Bi₂Se₃ by over half."], "structure": {"cell": {"a": 4.564, "b": 19.001, "c": 4.627}, "sites": [["La", "4c", 0, 0.1139, 0.25], ["Ir", "4c", 0, 0.322, 0.25], ["Sn", "4c", 0, 0.4566, 0.25], ["Sn", "4c", 0, 0.749, 0.25]], "relaxed_in": "r²SCAN", "starting_structure": "a calculated one from the Alexandria database"}, "values": {"sites": {"Ir": {"isomer_shift_mm_per_s": -0.02, "quadrupole_splitting_mm_per_s": -0.32, "Vzz_1e21_V_per_m2": -2.1, "asymmetry": 0.02, "Vzz_axis": "along b (towards a neighbouring Sn)"}}}, "ground_state": {"method": "r²SCAN", "program": "dft", "energy_above_hull_meV_per_atom": 13, "magnetic_order": "none"}, "notes_on_the_results": {"notes": ["The parameters are for atoms at rest. Velocities are for the γ ray of 73 keV. The splitting has the sign of eQVzz, for the ground level's tabulated quadrupole moment Q of +751 mb (Stone, IAEA, INDC(NDS)-0833, 2021).", "By Löwdin's projections in the DFT code, Ir's d orbitals hold 8.23 electrons, and dxy + dx²−y² − (dxz + dyz)/2 − dz² is −0.04, with z along the axis of Vzz. These counts move charge from anions to cations, so they compare only between sites with like neighbours, and to about 0.03 electron. A positive imbalance makes Vzz more positive, but uneven p orbitals, which aren't counted, often outweigh it.", "The isomer shift is against Ir metal, from the density at the nucleus by a straight line that is fitted to the measured shifts of 7 sites. So few sites make the known error itself unsure, and five of them are complex ions, which we calculated in salts of our own choice.", "The remaining notes are on the crystal's structure and ground state.", "The crystal lies 13 meV per atom above another structure of this formula, one built by analogy with a form of LaRhSn₂, in space group Cmcm too but with its atoms arranged differently."]}, "run_times": {"this_property": ["r²SCAN single point with electric field gradients (8 atoms, 1,944 k-points): 4.1 min on 4 vCPUs (Intel Xeon).", "r²SCAN single point with electric field gradients on a coarser k-mesh as a check (8 atoms, 1,050 k-points): 57 s on 4 vCPUs (Intel Xeon).", "r²SCAN single point (8 atoms, 540 k-points): 48 s on 4 vCPUs (Intel Xeon).", "Together these used 23 vCPU-minutes."]}}